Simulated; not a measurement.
{"formula": "GdFeO3", "space_group": "Pnma", "property": "the electronic and static permittivities, Born charges and optical vibrations at Γ", "method": {"name": "the dielectric response, starting from the crystal as relaxed in r²SCANh", "program": "our DFT code", "run_in": "r²SCAN, with HSE06's ε∞", "as_run": ["A magnet's response isn't set up here in r²SCANh, so the crystal was relaxed again in r²SCAN. Its cell is then 0.3% larger, and its gap on the k-mesh is 1.73 eV."], "in_general": "Perturbation theory gives the electronic permittivity and, except in most magnets, the Born charges. Where it can't take the ground state's functional, another stands in. Harmonic vibrations give the ions' part. Against measurements, r²SCAN's electronic permittivity was typically 5% off (HSE06's 2%), at worst 31% high or 66% low, and the top frequency 3%. Across 120 crystals, r²SCAN's static permittivity was typically 4% off below 20, and 21% above. Our DFT code gives the electrons' response and force constants. A repeat uses VASP. Our own scripts take slopes where runs give only forces or Berry phases, impose symmetry and sum rules, find the modes, and apply Gonze and Lee's formulas.", "caveats": ["Our DFT code calculated the vibrations at Γ and the Born charges in r²SCAN, from the forces and the Berry phases with atoms moved, for the relaxed crystal, in its magnetic order and averaged over that order's domains. Perturbation theory here doesn't take that functional with spin, so the electronic permittivity is HSE06's, on the same structure. In our tests HSE06's electronic permittivity was 5% below the measured one in MnO, and 7 to 25% below PBEsol+U's in four oxides."]}, "notes": ["A magnet's response isn't set up here in r²SCANh, so the crystal was relaxed again in r²SCAN. Its cell is then 0.3% larger, and its gap on the k-mesh is 1.73 eV.", "Our DFT code calculated the vibrations at Γ and the Born charges in r²SCAN, from the forces and the Berry phases with atoms moved, for the relaxed crystal, in its magnetic order and averaged over that order's domains. Perturbation theory here doesn't take that functional with spin, so the electronic permittivity is HSE06's, on the same structure. In our tests HSE06's electronic permittivity was 5% below the measured one in MnO, and 7 to 25% below PBEsol+U's in four oxides."], "structure": {"cell": {"a": 5.601, "b": 7.652, "c": 5.333}, "sites": [["Gd", "4c", 0.0638, 0.25, 0.4835], ["Fe", "4a", 0, 0, 0], ["O", "4c", 0.4666, 0.25, 0.6021], ["O", "8d", 0.1988, 0.553, 0.6972]], "relaxed_in": "r²SCANh", "starting_structure": "a measured one from the Crystallography Open Database"}, "values": {"electronic_permittivity": "5.11 (in HSE06, on the structure from r²SCAN)", "static_permittivity": 30.8, "refractive_index": "2.26 (in HSE06, on the structure from r²SCAN)", "birefringence": "0.04 (in HSE06, on the structure from r²SCAN)", "lowest_optical_vibration_at_Γ_in_cm⁻¹": "81 (in r²SCAN)", "highest_vibration_at_Γ_without_the_longitudinal_shift_in_cm⁻¹": "626 (in r²SCAN)", "highest_vibration_at_Γ_with_the_longitudinal_shift_in_cm⁻¹": 666}, "notes_on_the_results": {"notes": ["Electronic permittivity ε∞, with the ions held: 5.19 along a, 5.01 along b and 5.11 along c, with a mean of 5.11. Well below the gap and above the vibrations, the mean gives a refractive index of 2.260, and the birefringence is 0.040.", "Born charges in e, as means over directions: Gd +4.00, Fe +4.35, O1 −2.80 (principal values −3.47, −2.88 and −2.05), O2 −2.78 (principal values −3.58, −2.48 and −2.28).", "Static permittivity, with the ions free and the cell held: 30.1 along a, 30.2 along b and 32.2 along c, with a mean of 30.8. Of the 25.7 that the ions add to the mean, 4.72 comes from the vibration at 230 cm⁻¹ (kinetic energy 60% Fe and 37% O), 4.41 from that at 228 cm⁻¹ (60% O and 36% Fe) and 2.93 from that at 162 cm⁻¹ (49% O, 40% Fe and 11% Gd). The lowest vibration that adds 0.1 or more is at 105 cm⁻¹ (78% Gd and 19% Fe), and adds 0.18. The polar vibrations' mean frequency, weighted by what each adds and taken over inverse squares, is 221 cm⁻¹.", "Optical vibrations at Γ, without the longitudinal shift, run from 81 to 626 cm⁻¹, and number 57. The lowest one's kinetic energy is 85% Gd, and the highest one's 100% O. With the field that a long polar wave brings, the highest frequency in any direction is 666 cm⁻¹, and that vibration's kinetic energy is 80% O and 15% Fe.", "For comparison, the crystal was relaxed again and calculated wholly in PBEsol, with a U of 3.5 eV on Fe. Its volume there is 0.7% smaller. That gives a mean electronic permittivity of 6.77 and a static one of 29.6, with the lowest vibration at 78 cm⁻¹."]}, "run_times": {"this_calculation": ["Our DFT code, r²SCAN single point (20 atoms, 36 k-points, spin-polarised): 59 s on 4 vCPUs (AMD EPYC).", "Our DFT code, r²SCAN single point (20 atoms, 180 k-points, spin-polarised): 1.9 min on 16 vCPUs (Intel Xeon).", "Our DFT code, r²SCAN relaxation (20 atoms, 36 k-points, spin-polarised, 6 steps): 61 s on 16 vCPUs (AMD EPYC).", "Our DFT code, r²SCAN single point with band energies, 2 runs (20 atoms, 180 k-points, spin-polarised): 2.6 min (bands at 20 k-points) and 3.2 min (bands at 102 k-points) on 16 vCPUs (Intel Xeon).", "Our DFT code, r²SCAN finite-difference Γ-point phonons with their ground state (20 atoms, 72 k-points, spin-polarised): 18 min on 16 vCPUs (AMD EPYC).", "Our DFT code, r²SCAN single point with Berry-phase polarisation, 31 runs (20 atoms, 120 k-points, spin-polarised): 68 s to 3.7 min each on 16 vCPUs, summing to 67 min.", "Our DFT code, HSE06 single point (20 atoms, 24 k-points, spin-polarised): 2.4 min on 16 vCPUs (AMD EPYC).", "Our DFT code, HSE06 DFPT permittivity and Born charges with their ground state (20 atoms, 24 k-points, spin-polarised): 14 min on 32 vCPUs (Intel Xeon).", "Our DFT code, PBEsol+U single point (20 atoms, 36 k-points, spin-polarised): 36 s on 4 vCPUs (AMD EPYC).", "Our DFT code, PBEsol+U single point (20 atoms, 180 k-points, spin-polarised): 40 s on 16 vCPUs (AMD EPYC).", "Our DFT code, PBEsol+U relaxation (20 atoms, 36 k-points, spin-polarised, 7 steps): 70 s on 16 vCPUs (AMD EPYC).", "Our DFT code, PBEsol+U single point with band energies, 2 runs (20 atoms, 180 k-points, spin-polarised): 39 s (bands at 5 k-points) and 63 s (bands at 102 k-points) on 16 vCPUs (AMD EPYC).", "Our DFT code, PBEsol+U DFPT Γ-point phonons, permittivity and Born charges with their ground state (20 atoms, 72 k-points, 288-point k-mesh for the field's response in a reduced basis, spin-polarised): 74 min on 16 vCPUs (Intel Xeon).", "Together these used 54 vCPU-hours."]}}